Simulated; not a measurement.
{"formula": "K4MnNp3O12", "space_group": "Im-3m", "property": "magnetic ground state among collinear orders", "method": {"name": "r²SCAN", "program": "dft", "known_error": "On compounds of Ce, Yb and the actinides in our tests, it told rightly whether a magnet has a net moment or is an antiferromagnet in 29 of 41, and gave moments to 30 of 43 that have no magnetic order."}, "notes": ["The moments are spins alone, and a site's is that within a sphere whose radius is about 0.4 of its atom's shortest bond.", "A label such as O2 counts that element's sites, in the structure's order.", "The values with spin–orbit coupling rest on a further run, with no atom moved and the spins started along c. All the others leave it out. A small change in an actinide's spin doesn't show that the coupling matters little.", "A partly filled 5f shell has several states in r²SCAN, and a calculation can end in one that is up to 0.1 eV per atom above the lowest, with another gap and another ranking of the magnetic orders.", "The moments on neptunium are the spins alone, without the orbital moment, which opposes the spin and is usually as large or larger. The real moments on neptunium, and their order, may be quite different, or they may vanish.", "r²SCAN puts the filled 5f levels of neptunium too high and the empty ones too low, so the real gap may be much wider than r²SCAN's, as it was by 1.5 to 2 eV in our tests of three dioxides.", "With spin–orbit coupling a gap in r²SCAN is usually too narrow, so it needn't be nearer the real one than the gap without."], "caution": "Some of these results are doubtful; see the notes after them.", "structure": {"cell": {"a": 8.413}, "sites": [["K", "8c", 0.25, 0.25, 0.25], ["Mn", "2a", 0, 0, 0], ["Np", "6b", 0, 0.5, 0.5], ["O", "12d", 0.25, 0, 0.5], ["O", "12e", 0.2659, 0, 0]], "relaxed_in": "r²SCAN", "starting_structure": "a calculated one from the Alexandria database"}, "values": {"magnetic_order": "antiferromagnetic", "kind_of_order_is_decided_in_this_method": true, "net_moment_μB_per_formula_unit": 0.0, "site_moments_μB": {"Mn": [4.21, -4.21], "Np": [1.06, -1.06], "O2": [0.04, -0.04]}, "with_spin_orbit": {"sizes_of_spin_moments_μB": {"Mn": 4.21, "Np": 0.98}}, "without_it_on_the_same_k_points": {"sizes_of_spin_moments_μB": {"Mn": 4.21, "Np": 1.06}}, "list_of_orders": [{"order": "the ground state's order (spins opposed in none of the Mn–Np pairs at 4.21 Å and all of the Np–Np pairs at 4.21 Å)", "energy_meV_per_magnetic_atom": -11.8}, {"order": "parallel spins", "energy_meV_per_magnetic_atom": 0}, {"order": "spins opposed in 1/3 of the Mn–Np pairs at 4.21 Å and 2/3 of the Np–Np pairs at 4.21 Å", "energy_meV_per_magnetic_atom": 5.5}, {"order": "spins opposed in all of the Mn–Np pairs at 4.21 Å and all of the Np–Np pairs at 4.21 Å", "energy_meV_per_magnetic_atom": 28}, {"order": "Mn opposed to Np (spins opposed in all of the Mn–Np pairs at 4.21 Å and none of the Np–Np pairs at 4.21 Å)", "energy_meV_per_magnetic_atom": 40}]}, "ground_state": {"method": "r²SCAN", "program": "dft", "energy_above_hull_meV_per_atom": 23}, "notes_on_the_results": {"notes": ["By their coarse meshes of k-points, the list's energies can be several meV off.", "Spins are opposed in all of the Np–Np pairs at 4.21 Å and in all of the Mn–Np pairs at 5.95 Å. The pairs that O bridges at over 140° are Mn–O–Np at 4.21 Å (180°), all parallel; and Np–O–Np at 4.21 Å (180°), all opposed.", "This is the lowest state found from six collinear starts. The list's distances and energies, per Mn or Np atom, are from rougher runs with fewer k-points, on the structure relaxed from parallel spins. With the full k-points, and relaxed only where that promised a gain, this state lies 12.0 meV per Mn or Np atom below parallel spins. Relaxing this order promised next to no gain, so its structure is the one to which the parallel start relaxed. The list leaves out further states, from +18.8 up.", "The ground state's band edges weren't searched for again with spin–orbit coupling, so its gap with that may be too wide."]}}